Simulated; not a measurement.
{"formula": "Pd8Pt2Bi", "space_group": "C2/m", "property": "Bader charges", "method": {"name": "r²SCAN, with Bader's analysis of the density", "program": "our DFT code", "known_error": "In our tests on over 100 crystals, our DFT code's and VASP's mean charges of an element differed by 0.01 e in the median, and by about 0.3 e at most, in perchlorates, where our DFT code's match a calculation with all the electrons."}, "notes": ["Sites are numbered by element in the order of the structure's list, and are given only where an element's atoms differ by 0.05 e or more.", "A Bader charge is not an oxidation state: in a salt it's usually smaller, and in an alloy it also counts how the atoms share the space.", "Our own script averages the atoms' charges, and gives any maximum of the density on a bond between two like atoms of a non-metal or metalloid to those atoms.", "Electrons between the atoms, as in an electride, count as an atom's unless the density has a maximum there.", "The values leave out spin–orbit coupling."], "structure": {"cell": {"a": 14.368, "b": 4.001, "c": 6.198, "beta": 104.16}, "sites": [["Pd", "4i", 0.0927, 0, 0.4588], ["Pd", "4i", 0.1848, 0, 0.9086], ["Pd", "4i", 0.3614, 0, 0.8139], ["Pd", "4i", 0.4522, 0, 0.277], ["Pt", "4i", 0.2729, 0, 0.3667], ["Bi", "2a", 0, 0, 0]], "relaxed_in": "r²SCAN", "starting_structure": "a calculated one from the Alexandria database"}, "values": {"mean_charges_e": {"Pd": -0.05, "Pt": -0.19, "Bi": 0.75}, "charges_of_unlike_sites_e": {"Pd1": -0.02, "Pd2": -0.01, "Pd3": -0.06, "Pd4": -0.1}, "mean_basin_volumes_Å3": {"Pd": 15.2, "Pt": 17.0, "Bi": 17.6}}, "ground_state": {"method": "r²SCAN", "program": "our DFT code", "energy_above_hull_meV_per_atom": 15, "magnetic_order": "none"}, "run_times": {"this_property": ["Our DFT code, r²SCAN single point with Bader charges (11 atoms, 576 k-points): 25 s on 16 vCPUs (AMD EPYC)."]}}